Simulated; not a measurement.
{"material": "amorphous Ta₇₉Ga₂₁ oxide", "nominal_atomic_percent": {"Ga": 6.38, "O": 69.6, "Ta": 24.01}, "how_its_cells_were_made": "The learned potential PET-MAD-S 1.6 cooled 6 melts of about 99 atoms (starting temperature 4100 to 4400 K) at 90 to 96 K/ps, with its pressure corrected to DFT's, to 45% of their starting temperature, and then to 300 K in a few ps. VASP, in r²SCAN+rVV10 without spin, then relaxed each glass's atoms and volume at 0 K. Springs kept the hot anions from pairing. So fast a quench leaves more disorder than a real glass has, and the composition may really crystallise or unmix.", "cell": "Number 2 of 6. One cell's values scatter about the glass's.", "atoms_in_the_cell": {"Ga": 6, "O": 69, "Ta": 24}, "structure": {"method": "A learned potential's quench, last relaxed in r²SCAN+rVV10 by our DFT code.", "cubic_cell_side_angstrom": 11.145, "positions_angstrom": {"Ga": [[4.41, 1.83, 2.09], [2.91, 7.59, 10.55], [6.36, 4.28, 4.32], [8.5, 8.97, 1.83], [2.77, 0.87, 7.14], [6.6, 6.84, 3.12]], "O": [[5.56, 4.4, 8.03], [7.81, 0.77, 6.74], [0.76, 7.88, 5.02], [10.52, 6.51, 10.95], [2.42, 5.31, 4.04], [5.17, 9.18, 3.43], [5.66, 7.22, 7.15], [7.77, 10.52, 2.63], [10.02, 9.88, 0.97], [3.17, 5.12, 1.37], [7.03, 5.1, 2.91], [3.04, 2.49, 6.36], [3.35, 8.53, 6.77], [0.48, 9.95, 2.88], [4.28, 8.29, 9.57], [9.42, 6.24, 6.15], [8.81, 3.6, 7.31], [4.78, 6.54, 3.48], [4.71, 4.83, 10.36], [3.67, 2.87, 3.39], [9.38, 4.39, 0.65], [7.18, 7.75, 4.74], [1.1, 4.09, 0.16], [6.97, 7.93, 1.73], [1.08, 4.67, 6.23], [7.86, 9.29, 11.1], [5.86, 9.71, 6.28], [8.21, 0.81, 11.01], [1.14, 8.31, 8.05], [2.31, 10.35, 0.96], [8.47, 10.02, 5.05], [6.35, 9.41, 9.09], [9.42, 0.09, 8.62], [10.86, 4.24, 2.73], [6.25, 0.46, 4.35], [4.67, 4.32, 5.2], [2.55, 8.35, 3.07], [3.8, 7.67, 1.02], [3.16, 5.65, 7.2], [6.25, 1.98, 2.01], [7.3, 2.73, 4.64], [0.39, 1.43, 2.01], [10.02, 3.61, 5.11], [2.07, 10.76, 5.98], [5.11, 9.88, 0.68], [2.62, 3.52, 9.13], [1.27, 8.39, 10.71], [4.06, 10.95, 7.98], [3.9, 0.22, 2.69], [6.81, 5.37, 5.8], [8.95, 2.24, 2.04], [3.68, 2.41, 0.52], [0.2, 3.43, 8.11], [2.14, 6.07, 9.73], [1.47, 0.97, 8.46], [10.82, 9.82, 6.55], [10.31, 1.39, 6.75], [7.68, 6.0, 8.32], [8.29, 8.64, 7.28], [11.11, 5.9, 8.26], [1.15, 2.49, 4.34], [7.22, 3.62, 10.39], [9.33, 1.32, 4.28], [9.89, 8.81, 9.45], [0.92, 6.62, 2.08], [6.44, 6.74, 10.57], [11.05, 0.24, 10.52], [9.71, 7.95, 2.86], [9.96, 2.51, 10.04]], "Ta": [[10.67, 2.53, 3.41], [0.58, 10.92, 1.17], [8.63, 2.71, 0.14], [10.36, 4.67, 6.69], [9.07, 10.29, 6.78], [9.24, 10.47, 10.39], [6.56, 9.74, 4.59], [6.06, 8.6, 10.78], [7.53, 1.19, 3.13], [0.38, 8.13, 3.21], [8.64, 2.24, 6.01], [3.14, 6.45, 2.7], [2.71, 3.51, 4.79], [4.96, 5.5, 6.7], [4.77, 9.27, 7.83], [10.91, 1.57, 8.57], [3.13, 4.0, 10.96], [7.71, 6.94, 6.62], [11.06, 5.17, 1.03], [1.72, 4.87, 8.2], [0.09, 7.57, 9.51], [3.84, 9.63, 2.08], [1.51, 9.04, 6.38], [6.46, 5.13, 9.61]]}}, "density": {"method": "The volume that VASP's r²SCAN+rVV10 gave after the learned potential's quench.", "known_error": "It was 4% from the measured density (root mean square) in 45 oxide glasses and dense films.", "g_per_cm3": 7.03}, "thermal_conductivity": {"method": "Calculated by the harmonic theory of Allen and Feldman, in r²SCAN+rVV10 without spin, by our plane-wave PAW DFT code. That relaxed the cell's atoms again at its volume, to 0.003 eV/Å, and found its force constants by perturbation theory, at 500 eV and Γ. They were interpolated to 4×4×4 wavevectors, with the long-ranged forces of the Born charges. A mode's diffusivity sums its couplings to the others by the heat flux, and we gave that sum's delta function a Gaussian's standard deviation of 1.1 meV, which is four spacings of the lower half of the modes. The modes have Bose–Einstein statistics, and the structure is frozen at every temperature. Anharmonicity, the long free paths of sound waves, any electrons' heat and a film's interfaces are left out.", "known_error": "It usually reads low, and it failed its check on films. For about 55 bulk oxide glasses at room temperature, it gave a median 0.8 of the measured value, and 0.65 to 1.1 for eight in ten. About a quarter of those were measured as diffusivities, which we multiplied by our own heat capacities. For 19 oxide and nitride films the median was 0.8 too, but that range was 0.5 to 1.6, and it predicted the changes between one laboratory's films no better than assuming none. In–Zn and In–Ga–Zn oxides read 0.45 to 0.75, and no oxide of Hf or Zr could be checked. Other temperatures are nearly unchecked, and the cold values can be much lower still, as Si₃N₄'s was at 100 K.", "at_300_k_w_per_m_k": 0.654, "along_x_y_and_z_at_300_k_w_per_m_k": [0.65, 0.667, 0.646], "by_temperature_w_per_m_k": {"100 K": 0.35, "150 K": 0.465, "200 K": 0.547, "250 K": 0.608, "300 K": 0.654, "400 K": 0.716, "500 K": 0.753, "600 K": 0.776}}, "dielectric_response": {"method": "Perturbation theory in r²SCAN+rVV10 by our DFT code, on a shifted 2×2×2 mesh, with the ions' part from the harmonic modes at Γ. One soft mode can dominate that part in a cell.", "known_error": "These weren't themselves checked against measurements. In 356 oxide cells both constants were a median 2% above those of a method in VASP, whose static constant erred by about 25% against measured oxides. That one was 1.6 to 1.8 times too high for five of nine films with much La or Zr, and only 0.4 to 0.6 of the four highest measured constants, those of Nb₂O₅, SrTa₂O₆, LaLuO₃ and a bismuth borate.", "electronic_dielectric_constant": 4.05, "static_dielectric_constant": 18.6, "mean_born_charges_e": {"Ga": 3.27, "O": -2.4, "Ta": 6.07}}, "run_times": ["r²SCAN+rVV10 relaxation, perturbation theory with a field and Allen–Feldman sums in our DFT code (99 atoms): 567 s on 16 vCPUs (AMD EPYC)."]}